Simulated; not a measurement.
{"formula": "HfTa2Ru3", "space_group": "P4/mmm", "property": "orbital make-up of the electronic states", "method": {"name": "r²SCAN, with Löwdin's projections of the states", "program": "our DFT code", "known_error": "In our tests on 61 crystals, our DFT code and VASP agreed within 0.05 eV on a centre and 1 point on a share nine times in ten, but another choice of orbitals often changes a share by 10 to 60% of itself, and typically moves a centre by 0.1 eV, or by 0.3 for an early metal's d and 0.7 for a metal's p."}, "notes": ["Our DFT code projects the states on free atoms' orbitals, made orthogonal by Löwdin's method, and our own script averages over energy, so counts and shares are approximate.", "A shell's centre is the mean energy of the middle 80% of its filled states, over all its element's atoms, and its marks are the means around their 10% and 90% points. Its count includes its share of the bonds, so a formally empty shell has one too.", "Energies are from the Fermi level, and states are counted down to −12 eV, or −17 for Hf 5d and Ta 5d. A shell may have gaps between its marks, so its centre is a mean and needn't be a level. Weight in a distant band can pull a mark far out, and the centre too.", "Densities of states are of both spins, and are converged to about 5%, except beside narrow peaks and in dips. Those at the Fermi level are averaged over about 0.1 eV, so beside a steep edge they take in its tail.", "The rest of the states lies in shells that aren't named, such as most elements' outer s, or in no orbital, as between the atoms. Most metals' empty p shells aren't projected on, so their neighbours' counts and shares take in part of that weight.", "These states are calculated without spin–orbit coupling, which would split Hf 5d and Ta 5d.", "The remaining notes are on the crystal's structure and ground state.", "The magnetic orders were compared without spin–orbit coupling, which is strong on Ru, and can change which is lowest.", "r²SCAN can give a metal moments that are too large, or that the real one lacks, and can choose the wrong order."], "caution": "The crystal's structure or ground state is in some doubt; see the notes after the results.", "values": {"filled_shells": {"Hf 5d": {"electrons_per_atom": 2.9, "centre_eV": -3.52, "lower_mark_eV": -5.4, "upper_mark_eV": -1.4}, "Ta 5d": {"electrons_per_atom": 3.7, "centre_eV": -3.73, "lower_mark_eV": -5.7, "upper_mark_eV": -1.0}, "Ru 4d": {"electrons_per_atom": 7.3, "centre_eV": -3.58, "lower_mark_eV": -5.4, "upper_mark_eV": -1.8}}, "states_at_the_fermi_level_per_eV_per_atom": 0.81, "mean_states_per_eV_per_atom_in_ranges_from_the_fermi_level": {"−1.5 to 0 eV": 0.33, "−0.3 to 0 eV": 0.61, "0 to 0.3 eV": 1.02, "0 to 1.5 eV": 1.35}, "shares_at_the_fermi_level_percent": {"Ru 4d": 44, "Ta 5d": 40, "Hf 5d": 8, "the rest": 8}, "states_at_the_fermi_level_per_eV_per_atom_of_its_element": {"Hf 5d": 0.37, "Ta 5d": 0.97, "Ru 4d": 0.71}}, "structure": {"cell": {"a": 3.172, "c": 9.608}, "sites": [["Hf", "1a", 0, 0, 0], ["Ta", "2g", 0, 0, 0.3362], ["Ru", "1d", 0.5, 0.5, 0.5], ["Ru", "2h", 0.5, 0.5, 0.1733]], "relaxed_in": "r²SCAN", "starting_structure": "a calculated one from the Alexandria database"}, "ground_state": {"method": "r²SCAN", "program": "our DFT code", "energy_above_hull_meV_per_atom": 67, "magnetic_order": "ferromagnetic", "kind_of_order_is_decided_in_this_method": false}, "notes_on_the_results": {"notes": ["Within 1.5 eV of the Fermi level the density of states, per eV and atom and averaged over about 0.1 eV, is highest (1.61) at +0.55 eV. Within 1.5 eV of the Fermi level it is lowest (0.21) at −0.70 eV.", "The remaining notes are on the crystal's structure and ground state.", "The magnetic order is undecided, since the lowest states are too close to rank with confidence."]}, "run_times": {"this_property": ["Our DFT code, r²SCAN single point with density of states (6 atoms, 484 k-points, 3,087-point k-mesh for the density of states, spin-polarised): 33 s on 16 vCPUs (Intel Xeon)."]}}